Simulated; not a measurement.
{"fragment": "SiH2Br", "formula": "SiH2Br", "face": "C54-TiSi₂(131)", "about": "Part of a network of reactions for the thermal atomic layer deposition of TiSi2 on itself. The slab was cut from the crystal at rev-vdW-DF2's lattice (a = 4.805, b = 8.267, c = 8.541 Å), and is 7.5 Å thick, with its lowest 50% of atoms held and Si and Ti outermost. In rev-vdW-DF2 its surface energy is 10% above that of the lowest face that was tried, (111), at chemical potentials midway between those of the film's equilibria with its two neighbouring solids. In rev-vdW-DF2's tests of this slab with Cl, CO and an adatom, a finer k-mesh than the energies' moved an energy of adsorption by up to 0.01 eV (0.8%), a wider cell (where the site was the same) by 0.008 eV (0.5%), and more held layers by 0.01 eV (0.7%), where the percentages are of those energies' mean size. By rev-vdW-DF2's static energies this ending would take up more Si even at the film's Si-poor limit, so a lone fragment here binds to a face that would probably be partly covered. The film is taken to be this form of the crystal, though it may grow in another, or be amorphous.", "method": "Plane-wave PAW DFT. rev-vdW-DF2 made the structures and vibrations, from starts that learned potentials proposed, and r²SCAN+rVV10, optB88-vdW and RPBE are single points on those structures. optB88-vdW is close kin to rev-vdW-DF2, so their agreement shows little, and RPBE has no dispersion, so it binds large fragments too weakly. A star marks what is adsorbed. Each fragment is alone in its cell on a clean face, where a film that grows is crowded and rough. Energies are electronic, with no zero-point energy unless they say so. The slab is Ti24Si48, with its lowest 36 atoms held, in a cell of 1.11 nm² by 25 Å, with a dipole correction. Its k-mesh is 2×2 shifted for structures and 3×3 shifted for energies, which are extrapolated from a Gaussian smearing of 0.2 eV. Each energy had a search for lower electronic states. rev-vdW-DF2's also tested for a magnet, and the other methods have spin only where it found one. Free molecules and solids were relaxed in rev-vdW-DF2 too, in cells and meshes of their own, and each method has one cutoff for them and the slab. Atoms count as bonded within 1.22 times the sum of their covalent radii plus 0.1 Å, and hollows of different stacking aren't told apart. Wavenumbers are with the slab held still, so by the reduced mass the stretch of a bond to one of its atoms is too low, by up to about half where that atom is much the lighter.", "search": "The learned potential PET-MAD relaxed 40 starts, which were made by docking it at random sites. It then tried 16 changes to the lowest. Another learned potential relaxed 96 more starts. DFT relaxed 4 of the proposed structures.", "known_errors": ["Against 9 binding energies of H, O and small molecules on Ru, Rh and Ir, derived from measurements, the mean absolute error was 0.33 eV (29% of the mean size) in rev-vdW-DF2, 0.49 (43%) in r²SCAN+rVV10, 0.33 (29%) in optB88-vdW and 0.29 (25%) in RPBE. In rev-vdW-DF2, all of them were too strong. RPBE's error is mostly that of NH₃ and two alkanes, which it binds too weakly or not at all. In rev-vdW-DF2, 7 differences between them of over 0.2 eV (0.61 on average) were 25% off, and 100% had the right sign. So rev-vdW-DF2 missed our pass mark (0.2 eV and 25%, with differences under 50% off and 85% right in sign). Trends between faces are barely tested. No measured case had a halogen, a precursor or a large ligand, or was on Mo or a compound.", "A random 75 early fragments were searched again, about three times as hard and from another seed. In rev-vdW-DF2 that found a state over 0.1 eV lower (3% of a mean formation energy) in 6 of them, by at most 0.8 eV. The larger ones among them had had about 50 to 65 starts on PET-MAD, where later ones have 112."], "first_starts_that_became_something_else_on_PET-MAD": {"SiH2* + Br*": 21, "SiHBr* + H*": 2, "SiH* + Br* + H*": 1}, "formation_energy_eV": {"reaction": "SiH4(g) + HBr(g) → SiH2Br* + 1.5 H2(g)", "rev-vdW-DF2": -2.51, "r²SCAN+rVV10": -2.51, "optB88-vdW": -2.47, "RPBE": -1.61, "range": "0.90 eV, 40% of their mean size (0.04 eV without RPBE)", "signs": "agree"}, "in_rev-vdW-DF2": {"bonded": "Si to 1 Si and 2 Ti; H to 1 Ti; Br to 1 Ti", "bonds_to_the_slab_Å": {"Si1–Ti(s)": [2.56, 2.72], "Si1–Si(s)": [2.9], "H2–Ti(s)": [1.95], "Br4–Ti(s)": [2.65]}, "own_bonds_Å": {"Si1–H2": 1.6, "Si1–H3": 1.5, "Si1–Br4": 2.58}, "bader_charge_e": -0.69, "bader_charges_e": {"Si1": 1.17, "H2": -0.66, "H3": -0.62, "Br4": -0.58}, "work_function_eV": {"clean": 4.38, "with_it": 4.66}, "d_band_centre_of_the_bonded_atoms_when_clean_eV": 1.04, "largest_move_of_a_slab_atom_Å": 0.18, "wavenumbers_cm-1": "59 78 107 155 194 257 464 601 661 1209 1576 2084", "poses_and_their_eV_above_it_on_the_structures_mesh": [["Si to 1 Si and 2 Ti; H to 1 Ti; Br to 1 Ti", 0.0], ["Si to 3 Si and 2 Ti; H to 1 Ti (×2)", 0.13], ["Si to 1 Si and 2 Ti; Br to 1 Ti", 0.16], ["Si to 1 Si and 1 Ti; H to 1 Ti; Br to 1 Ti", 0.29]], "structure_Å": "Si1 0.00 0.00 1.68; H2 -0.25 1.58 1.83; H3 0.51 -0.19 3.08; Br4 -2.44 -0.42 2.38; Si(s) -1.54 0.21 -0.78; Ti(s) 0.93 -0.80 -0.57; Ti(s) 0.03 2.12 -0.03; Ti(s) -3.57 -1.05 0.06"}, "run_times": ["a search for a fragment's poses with the learned potential PET-MAD (76 atoms): 134 s on 16 vCPUs (AMD EPYC).", "relaxations with a learned potential, and not DFT (76 atoms): 16 s on one shared H100.", "rev-vdW-DF2 relaxation of a slab, 5 runs (72 to 76 atoms): 31 to 146 s each on 16 vCPUs (AMD EPYC, Intel Xeon).", "rev-vdW-DF2 single point on a slab, with a search for lower electronic states, 3 runs (72 to 76 atoms): 14 to 344 s each on 16 vCPUs (AMD EPYC).", "r²SCAN+rVV10 single point on a slab, with a search for lower electronic states, 2 runs (72 to 76 atoms): 104 to 111 s each on 16 vCPUs (AMD EPYC).", "optB88-vdW single point on a slab, with a search for lower electronic states, 2 runs (72 to 76 atoms): 31 to 82 s each on 16 vCPUs (AMD EPYC, Intel Xeon).", "RPBE single point on a slab, with a search for lower electronic states, 2 runs (72 to 76 atoms): 40 to 46 s each on 16 vCPUs (Intel Xeon).", "rev-vdW-DF2 force constants of an adsorbate by finite differences in the DFT code (76 atoms): 266 s on 16 vCPUs (AMD EPYC)."]}